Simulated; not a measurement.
{"property": "hyperfine couplings of a paramagnetic defect, as ESR and ENDOR would see them", "host": "silicon", "formula": "Si", "defect": "C on a site of Si next to an interstitial Cr", "symbol": "C_Si–Cr_i", "charge": 0, "spin_S": "2", "method": "Every coupling is calculated by DFT, and not measured, in the plane-wave PAW program VASP 6.6.1 (a patched build), with the tensors as in Szász, Hornos, Marsman and Gali (Phys. Rev. B 88, 075202). Each is under its method's name: the screened hybrid HSE06; DD-PBE0, an unscreened hybrid with a share of 1/ε∞ = 0.089 of exact exchange (with ε∞ from HSE06 in our DFT code); the meta-GGA r²SCAN; or the GGA PBEsol. With less exact exchange a trapped carrier tends to spread further. The cell has 216 sites, on r²SCAN's lattice from our DFT code, with the Γ point alone, a cutoff of 400 eV and the PAW files C, Cr_pv and Si_GW. The starting structure and the spin came from an earlier search over sites, shapes and spins, in r²SCAN and HSE06 in our DFT code. HSE06 relaxed it at that spin, aiming at forces under 0.05 eV/Å. Each method was then made self-consistent at that one structure and spin, from HSE06's orbitals. To show the one k-point's error, which is probably smaller in the hybrids, PBEsol was also run on a 2×2×2 Monkhorst–Pack mesh. The contact term includes VASP's perturbative term for the core's polarisation at C and Cr, which VASP finds with a GGA's potential in every method. It leaves out the frozen core's polarisation at Si. No zero-field splitting is given, since this method can't give one for spins on heavier atoms or on separate anions. The calculation is scalar-relativistic, with no spin–orbit coupling, and so has no g shift and no orbital term. It has no vibrations either. Nuclear spins, moments and abundances are from EasySpin's table, after Stone (IAEA INDC(NDS)-0658 and 0650).", "lab_check": "For transition-metal guests' own nuclei, the method missed its check against 28 measured couplings: HSE06's median error in a coupling's size was 39%, with 8 within 30%. DD-PBE0's was 39%, r²SCAN's 51% and PBEsol's 48%. Even the 16 d³ and d⁵ ions of V to Fe, which have little orbital moment, were all too small in size in HSE06, by 30 to 57%. The 5 d⁷ and d⁸ ions of Co, Ni and Cu, whose orbital term is left out, were all too large, by 15 to 216%. For nuclei other than transition-metal guests' own, the method passed its check against 73 measured couplings of 45 centres: HSE06's median error in a coupling's size was 7%, with 65 within 30%. DD-PBE0's was 7%, r²SCAN's 10% and PBEsol's 19%. HSE06's median error in 16 measured quadrupole couplings' sizes was 8%, and 58 of 71 centres had the point group of their source's model. Signs weren't checked, and many of the measured values were read from abstracts or from others' tables. Another 8 measured centres have no finished calculation.", "known_error": "In tests in HSE06 on a few centres, the largest coupling of the atom with the most spin changed by up to 7% in a cell twice as large (5 centres, in SiC, AlN, Si₃N₄ and HfO₂), by up to 3% with a higher cutoff and finer grids (9 centres), and by under 1% when relaxed further (10). In the first two of those tests, weaker couplings changed by up to 11% and 6%. All of those were at the Γ point. For five more centres in smaller cells of InGaZnO₄, In₂O₃ and ZnO, three of them at a mean-value point, the higher cutoff and finer grids changed none by over 4%. In narrower gaps the spin reaches further, and the errors are larger: for Se⁺ in Si, in PBEsol, 512 sites on a mesh changed the nearest Si's coupling by about 20%, and a weaker one by over a factor of two. Each PAW file was tested on a few small radicals or free ions, against all-electron X2C in PySCF in the same functional, with the coupling's operator by our own code. Each isotope below has VASP's error in a for the worst test with s-like spin, and for the worst with pure p or d spin, whose a comes from polarisation alone, where there was such a test. Those errors are percentages of the all-electron HSE06 value, and a positive one lies on the side away from zero. With p or d spin, much of r²SCAN's and PBEsol's difference from HSE06 in a is this error in the core's treatment, so b and the atoms' spins compare the functionals more fairly. The field gradients weren't tested in that way. Quadrupole couplings of B, Zn, Ga, Ge and In may be somewhat off. Searching 61 defects again, with three times the random moves, found a lower state at 7 of their 183 stable charges (4%).", "definitions": "Couplings are for H = S·A·I, with the state's whole spin S, and include the sign of the isotope's magnetic moment. The isotropic part a is the contact term. The axial part b is half of the dipolar principal value of largest size, so an axial tensor has a + 2b along its axis and a − b across it. At g = 2, 28.0 MHz splits a line by 1 mT. Vzz is the electric field gradient's principal value of largest size, and η is |Vxx − Vyy|/|Vzz|. In the methods other than HSE06, b and Vzz are from the principal values whose axes lie nearest to HSE06's. An atom's spin is the net spin, in electrons, of all the space that is nearer to it than to any other atom, so a vacancy's is shared among its neighbours. The parts by angular momentum are those within its PAW sphere, which misses much of a diffuse orbital and can take in some of a neighbour's. Places are in Å from the defect's middle. They and the axes are in the Cartesian frame of the primitive cell below. A small v is a vacancy.", "notes": ["Spin lies in the d shell of Cr. Except in high-spin d⁵ and octahedral d³, the missing orbital term can change its couplings by up to a factor of three, or even their sign."], "structure_in_HSE06": {"in_words": "One C lies 0.54 Å from a 4-fold site of Si, with 3 Si at 1.91 to 1.94 Å and 1 Cr at 2.08 Å. One Cr lies between the sites, with 1 C at 2.08 Å and 8 Si at 2.39 to 2.95 Å. Those two atoms are 2.08 Å apart.", "atoms_as_element_x_y_z_spin": ["C 0.72 0.22 -0.72 -0.06", "Cr -0.72 -0.22 0.72 3.70", "Si 1.63 1.64 -1.63 0.02", "Si -0.60 -0.70 -1.80 0.03", "Si 1.80 -0.70 0.60 0.03", "Si -1.07 2.11 1.07 -0.11", "Si -2.41 0.71 2.41 0.03", "Si 0.48 -2.08 2.19 0.06", "Si -2.19 -2.08 -0.48 0.06", "Si -0.94 -0.74 3.61 0.03", "Si -3.61 -0.74 0.94 0.03"]}, "spin_on_all_atoms_by_element": {"HSE06": {"C": -0.06, "Cr": 3.7, "Si": 0.37}, "DD-PBE0": {"C": -0.03, "Cr": 3.41, "Si": 0.62}, "r²SCAN": {"C": -0.04, "Cr": 3.47, "Si": 0.57}, "PBEsol": {"C": 0.01, "Cr": 3.1, "Si": 0.89}, "PBEsol on the mesh": {"C": 0.0, "Cr": 3.16, "Si": 0.85}}, "isotopes": {"¹³C": {"I": "1/2", "γ/2π_MHz/T": 10.708, "natural_abundance_percent": 1.07, "tests_on_radicals": {"with s-like spin": {"all_electron_a_in_HSE06_MHz": 288, "VASP's_error_percent": {"HSE06": 1, "r²SCAN": 9, "PBEsol": 5}}, "with pure p spin": {"all_electron_a_in_HSE06_MHz": 83.2, "VASP's_error_percent": {"HSE06": 5, "r²SCAN": 40, "PBEsol": 19}}, "VASP's_error_in_b_in_HSE06_percent": 3}}, "⁵³Cr": {"I": "3/2", "γ/2π_MHz/T": -2.411, "Q_barn": -0.15, "natural_abundance_percent": 9.501, "tests_on_radicals": {"with pure d spin": {"all_electron_a_in_HSE06_MHz": 62.9, "VASP's_error_percent": {"HSE06": 1, "r²SCAN": 27, "PBEsol": 7}}}}, "²⁹Si": {"I": "1/2", "γ/2π_MHz/T": -8.465, "natural_abundance_percent": 4.6832, "tests_on_radicals": {"with s-like spin": {"all_electron_a_in_HSE06_MHz": -416, "VASP's_error_percent": {"HSE06": 1, "r²SCAN": -5, "PBEsol": 2}}, "with pure p spin": {"all_electron_a_in_HSE06_MHz": -145, "VASP's_error_percent": {"HSE06": 3, "r²SCAN": -15, "PBEsol": 8}}, "VASP's_error_in_b_in_HSE06_percent": -1}}}, "about_the_shells": "No symmetry was imposed on the runs. The approximate point group has those of the crystal's operations that keep the nearby atoms within 0.07 Å (0.2 Å in a flexible network, if its bonds match), and the main spins and their couplings within 15%, in HSE06 or on a mesh if one was run. Spins and tensors are averaged over it, since the supercell and its k-point often have less symmetry than the defect. Where they split like nuclei by more than that, the group found is too low. A shell is the nuclei of one element that lie about as far from the defect's middle and whose principal values match within about 5% of the largest, by symmetry or by chance. Its values are their mean, and its place, neighbours and axis are those of one of them. Only the defect's own atoms, those with the most spin and the most strongly coupled are given, and none that lies nearly as close to the defect's image in the next cell. The values are for one frozen structure, whose spin can be gathered on fewer atoms than ESR finds. A real centre that hops or tunnels between like distortions shows their average, and one on another of the host's sites may differ.", "approximate_point_group": "Cs", "shells": [{"nucleus": "¹³C", "count": 1, "role": "the defect's own", "caution": "Some of these results are doubtful; see the notes after them.", "place_Å": "0.72 0.22 -0.72", "from_the_nearest_atom_with_the_most_spin_Å": 2.08, "neighbours": "3 Si at 1.91 to 1.94 Å and 1 Cr at 2.08 Å", "spin_on_each_atom": {"HSE06": -0.063, "DD-PBE0": -0.025, "r²SCAN": -0.043, "PBEsol": 0.005, "PBEsol on the mesh": -0.002}, "spin_in_its_sphere_in_HSE06": {"s": -0.01, "p": -0.053}, "isotropic_a_MHz": {"HSE06": -15.5, "DD-PBE0": -7.71, "r²SCAN": -9.29, "PBEsol": -2.19, "PBEsol on the mesh": -4.51}, "core's_part_of_a_in_HSE06_MHz": 2.48, "axial_b_MHz": {"HSE06": -2.32, "DD-PBE0": -1.77, "r²SCAN": -2.08, "PBEsol": -1.34, "PBEsol on the mesh": -1.48}, "principal_values_in_HSE06_MHz": [-20.1, -13.2, -13.0], "axis_of_b_in_HSE06": "-0.52 0.67 0.52", "notes_on_the_results": {"caution": ["Between the one k-point and the mesh, PBEsol differs by over a third in this shell's largest hyperfine coupling, so every method is rough there."]}}, {"nucleus": "⁵³Cr", "count": 1, "role": "the defect's own and the one with the most spin in HSE06", "place_Å": "-0.72 -0.22 0.72", "neighbours": "1 C at 2.08 Å and 8 Si at 2.39 to 2.95 Å", "spin_on_each_atom": {"HSE06": 3.698, "DD-PBE0": 3.406, "r²SCAN": 3.469, "PBEsol": 3.102, "PBEsol on the mesh": 3.156}, "spin_in_its_sphere_in_HSE06": {"s": 0.041, "p": 0.032, "d": 3.446}, "isotropic_a_MHz": {"HSE06": 10.9, "DD-PBE0": 8.82, "r²SCAN": -1.28, "PBEsol": 8.13, "PBEsol on the mesh": 8.99}, "core's_part_of_a_in_HSE06_MHz": 49.2, "axial_b_MHz": {"HSE06": -2.59, "DD-PBE0": -2.89, "r²SCAN": -2.54, "PBEsol": -3.05, "PBEsol on the mesh": -2.99}, "principal_values_in_HSE06_MHz": [14.8, 12.2, 5.71], "axis_of_b_in_HSE06": "0.71 0.00 0.71", "quadrupole_coupling_eQVzz/h_MHz": {"HSE06": -8.99, "DD-PBE0": -11.2, "r²SCAN": -11.8, "PBEsol": -12.3, "PBEsol on the mesh": -12.9}, "η_in_HSE06": 0.88}, {"nucleus": "²⁹Si", "count": 1, "place_Å": "-1.07 2.11 1.07", "from_the_nearest_atom_with_the_most_spin_Å": 2.39, "neighbours": "3 Si at 2.31 to 2.36 Å and 1 Cr at 2.39 Å", "spin_on_each_atom": {"HSE06": -0.112, "DD-PBE0": -0.061, "r²SCAN": -0.084, "PBEsol": -0.023, "PBEsol on the mesh": -0.025}, "spin_in_its_sphere_in_HSE06": {"s": -0.02, "p": -0.06, "d": 0.008}, "isotropic_a_MHz": {"HSE06": 42.8, "DD-PBE0": 30.4, "r²SCAN": 35.2, "PBEsol": 21.4, "PBEsol on the mesh": 23.8}, "axial_b_MHz": {"HSE06": 4.28, "DD-PBE0": 3.16, "r²SCAN": 3.72, "PBEsol": 2.33, "PBEsol on the mesh": 2.37}, "principal_values_in_HSE06_MHz": [51.4, 39.8, 37.3], "axis_of_b_in_HSE06": "-0.53 0.67 0.53"}, {"nucleus": "²⁹Si", "count": 1, "place_Å": "-0.92 -3.51 0.92", "from_the_nearest_atom_with_the_most_spin_Å": 3.3, "neighbours": "4 Si at 2.36 Å", "spin_on_each_atom": {"HSE06": 0.017, "DD-PBE0": 0.021, "r²SCAN": 0.018, "PBEsol": 0.024, "PBEsol on the mesh": 0.024}, "spin_in_its_sphere_in_HSE06": {"s": 0.004, "p": 0.002, "d": 0.002}, "isotropic_a_MHz": {"HSE06": -8.49, "DD-PBE0": -8.33, "r²SCAN": -8.38, "PBEsol": -7.64, "PBEsol on the mesh": -8.1}, "axial_b_MHz": {"HSE06": 0.35, "DD-PBE0": 0.34, "r²SCAN": 0.31, "PBEsol": 0.33, "PBEsol on the mesh": 0.34}, "principal_values_in_HSE06_MHz": [-9.12, -8.57, -7.78], "axis_of_b_in_HSE06": "0.71 -0.04 -0.71"}, {"nucleus": "²⁹Si", "count": 1, "place_Å": "1.63 1.64 -1.63", "from_the_nearest_atom_with_the_most_spin_Å": 3.8, "neighbours": "1 C at 1.91 Å and 3 Si at 2.37 to 2.42 Å", "spin_on_each_atom": {"HSE06": 0.017, "DD-PBE0": 0.023, "r²SCAN": 0.024, "PBEsol": 0.029, "PBEsol on the mesh": 0.028}, "spin_in_its_sphere_in_HSE06": {"s": 0.003, "p": 0.004, "d": 0.001}, "isotropic_a_MHz": {"HSE06": -7.67, "DD-PBE0": -9.1, "r²SCAN": -9.98, "PBEsol": -10.9, "PBEsol on the mesh": -9.41}, "axial_b_MHz": {"HSE06": -0.7, "DD-PBE0": -0.71, "r²SCAN": -0.74, "PBEsol": -0.7, "PBEsol on the mesh": -0.7}, "principal_values_in_HSE06_MHz": [-9.06, -7.09, -6.86], "axis_of_b_in_HSE06": "0.65 0.39 -0.65"}, {"nucleus": "²⁹Si", "count": 1, "place_Å": "-2.41 0.71 2.41", "from_the_nearest_atom_with_the_most_spin_Å": 2.57, "neighbours": "4 Si at 2.31 to 2.39 Å and 1 Cr at 2.57 Å", "spin_on_each_atom": {"HSE06": 0.031, "DD-PBE0": 0.036, "r²SCAN": 0.035, "PBEsol": 0.043, "PBEsol on the mesh": 0.042}, "spin_in_its_sphere_in_HSE06": {"s": -0.003, "p": 0.003, "d": 0.004}, "isotropic_a_MHz": {"HSE06": 6.88, "DD-PBE0": 6.99, "r²SCAN": 7.36, "PBEsol": 5.97, "PBEsol on the mesh": 5.93}, "axial_b_MHz": {"HSE06": 0.28, "DD-PBE0": 0.37, "r²SCAN": 0.43, "PBEsol": 0.42, "PBEsol on the mesh": 0.35}, "principal_values_in_HSE06_MHz": [7.44, 6.86, 6.34]}, {"nucleus": "²⁹Si", "count": 2, "place_Å": "-0.60 -0.70 -1.80", "from_the_nearest_atom_with_the_most_spin_Å": 2.56, "neighbours": "1 C at 1.94 Å, 3 Si at 2.33 to 2.48 Å and 1 Cr at 2.56 Å", "spin_on_each_atom": {"HSE06": 0.034, "DD-PBE0": 0.043, "r²SCAN": 0.042, "PBEsol": 0.052, "PBEsol on the mesh": 0.05}, "spin_in_its_sphere_in_HSE06": {"s": -0.002, "d": 0.007}, "isotropic_a_MHz": {"HSE06": 5.17, "DD-PBE0": 4.89, "r²SCAN": 5.52, "PBEsol": 3.56, "PBEsol on the mesh": 3.68}, "axial_b_MHz": {"HSE06": -0.8, "DD-PBE0": -0.81, "r²SCAN": -0.88, "PBEsol": -0.81, "PBEsol on the mesh": -0.72}, "principal_values_in_HSE06_MHz": [6.37, 5.57, 3.57], "axis_of_b_in_HSE06": "0.65 0.73 0.20"}, {"nucleus": "²⁹Si", "count": 2, "place_Å": "-3.61 -3.46 -1.80", "from_the_nearest_atom_with_the_most_spin_Å": 5.02, "neighbours": "4 Si at 2.35 to 2.38 Å", "spin_on_each_atom": {"HSE06": 0.012, "DD-PBE0": 0.015, "r²SCAN": 0.015, "PBEsol": 0.019, "PBEsol on the mesh": 0.018}, "spin_in_its_sphere_in_HSE06": {"s": 0.002, "p": 0.002, "d": 0.001}, "isotropic_a_MHz": {"HSE06": -5.35, "DD-PBE0": -5.87, "r²SCAN": -6.69, "PBEsol": -6.24, "PBEsol on the mesh": -5.78}, "axial_b_MHz": {"HSE06": -0.39, "DD-PBE0": -0.45, "r²SCAN": -0.45, "PBEsol": -0.49, "PBEsol on the mesh": -0.47}, "principal_values_in_HSE06_MHz": [-6.13, -5.0, -4.91], "axis_of_b_in_HSE06": "0.59 0.53 0.61"}], "agreement_between_methods": {"about": "Each is against HSE06. The overlap is 1 − Σ|s − s′|/Σ(|s| + |s′|) over all atoms, and is 1 where their spins are the same. The counts and the mean are over the shells above that have a principal value of 5 MHz or more in HSE06, and the mean is of the changes' sizes, in the principal value whose axis lies nearest to that of HSE06's largest.", "DD-PBE0": {"overlap_of_the_atoms'_spins": 0.93, "shells_with_the_same_sign_of_a": "8 of 8", "same_strongest_shell": true, "mean_change_in_the_largest_principal_value_percent": 15}, "r²SCAN": {"overlap_of_the_atoms'_spins": 0.95, "shells_with_the_same_sign_of_a": "7 of 8", "same_strongest_shell": true, "mean_change_in_the_largest_principal_value_percent": 26}, "PBEsol": {"overlap_of_the_atoms'_spins": 0.86, "shells_with_the_same_sign_of_a": "8 of 8", "same_strongest_shell": true, "mean_change_in_the_largest_principal_value_percent": 30}}, "host_crystal": {"space_group": "Fd-3m", "primitive_cell_Å": ["0.0000 2.7221 -2.7221", "-2.7221 -2.7221 0.0000", "0.0000 2.7221 2.7221"], "supercell_matrix": [[-3, -6, -3], [-3, 0, 3], [-3, 0, -3]], "nearest_image_Å": 16.3}, "run_times": ["a rough start in PBEsol or PBEsol+U, an HSE06 relaxation, and the couplings in HSE06 and then in the three other methods, and in PBEsol on a mesh, in VASP (217 atoms): 8,715 s on 32 vCPUs (AMD EPYC)."]}